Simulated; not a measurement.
{"formula": "Cr4Ni15Ga", "space_group": "P4/mmm", "property": "relaxed structure and formation energy", "method": {"name": "r²SCAN", "program": "dft", "known_error": "On magnetic metals in our tests, it missed measured formation enthalpies by 0.08 eV per atom and volumes by 2% on average. Its competing phases and elements may have used any of our builds. Put on one zero, their energies agreed within 0.13 meV per atom in nine of ten, but about one magnetic run in fifty ended in another state."}, "notes": ["A learned potential took the relaxation's first steps, and DFT finished it. No distortion of lower symmetry was looked for, except any that an order of spins or orbitals brings, so the crystal may be unstable against one.", "The hull is built from a list of measured and predicted phases of these elements, in the same method. Most of those were relaxed by a learned potential and then loosely by DFT, which in a few left the potential's cell as it was.", "In our tests the cohesive energies of 22 transition metals missed by 0.4 eV per atom on average, and a compound carries its elements' errors in proportion.", "The states at the Fermi level are averaged over about 0.1 eV.", "A label such as Cr1 counts that element's sites, in the structure's order.", "Our list of phases has no other structure of this formula, so none was compared.", "r²SCAN puts the magnetic metals Cr, Fe and Co too low in energy beside many of their compounds, so one that has been made can seem unstable, most of all where that element is among its competing phases. In our tests, the formation energies of CoSb, Co₂P, Zr₂Co, HfCo₂, FeGe, FeSi and Cr₃Si lay about 0.1 to 0.2 eV per atom above measured ones, but those of Pt's alloys with Cr or Fe (CrPt₃, FePt, FePt₃ and Fe₃Pt) lay about as far below.", "r²SCAN can give a metal moments that are too large, or that the real one lacks, and can choose the wrong order."], "structure": {"cell": {"a": 3.527, "c": 17.663}, "sites": [["Cr", "2g", 0, 0, 0.2], ["Cr", "2g", 0, 0, 0.4003], ["Ni", "1c", 0.5, 0.5, 0], ["Ni", "2e", 0, 0.5, 0.5], ["Ni", "2h", 0.5, 0.5, 0.1996], ["Ni", "2h", 0.5, 0.5, 0.4], ["Ni", "4i", 0, 0.5, 0.1006], ["Ni", "4i", 0, 0.5, 0.2996], ["Ga", "1a", 0, 0, 0]], "relaxed_in": "r²SCAN", "before_relaxation": {"source": "a calculated one from the Alexandria database", "space_group": "P4/mmm", "cell": {"a": 3.547, "c": 17.755}, "sites": [["Cr", "2g", 0, 0, 0.2001], ["Cr", "2g", 0, 0, 0.4005], ["Ni", "1c", 0.5, 0.5, 0], ["Ni", "2e", 0, 0.5, 0.5], ["Ni", "2h", 0.5, 0.5, 0.2009], ["Ni", "2h", 0.5, 0.5, 0.4], ["Ni", "4i", 0, 0.5, 0.1027], ["Ni", "4i", 0, 0.5, 0.3], ["Ga", "1a", 0, 0, 0]]}}, "values": {"formation_energy_eV_per_atom": -0.039, "energy_above_hull_meV_per_atom": 17, "cohesive_energy_eV_per_atom": 4.37, "band_gap_eV": 0.0, "states_at_fermi_level_per_eV_per_atom": 1.01, "unenhanced_sommerfeld_coefficient_mJ_per_K2_per_mol_of_atoms": 2.38, "density_g_per_cm3": 8.75, "volume_Å3_per_atom": 10.98, "magnetic_order": "ferrimagnetic", "kind_of_order_is_decided_in_this_method": true, "net_moment_μB_per_formula_unit": 7.89, "dimensions_of_bonding": 3, "is_polar": false, "nearest_neighbours_Å": {"Ni–Ni": 2.48, "Cr–Ni": 2.49, "Ni–Ga": 2.49}, "neighbours": {"Cr1 and Cr2": "12 Ni at 2.49 to 2.50 Å [cuboctahedron]", "Ni1": "4 Ga at 2.49 Å and 8 Ni at 2.50 Å [cuboctahedron]", "Ni2, Ni3, Ni4 and Ni6": "4 Cr at 2.49 to 2.50 Å and 8 Ni at 2.48 to 2.50 Å [cuboctahedron]", "Ni5": "8 Ni (2 at 2.48, 4 at 2.49 and 2 at 2.50 Å), 2 Cr at 2.49 Å and 2 Ga at 2.50 Å [cuboctahedron]", "Ga": "12 Ni (4 at 2.49 and 8 at 2.50 Å) [cuboctahedron]"}, "shortest_distances_of_other_pairs_Å": {"Cr–Cr": 3.52, "Ga–Ga": 3.53, "Cr–Ga": 3.53}, "lowest_mixture_of_other_formulas": [{"formula": "Ni", "share_of_atoms": 0.55}, {"formula": "CrNi12Ga3", "space_group": "P4/mmm", "share_of_atoms": 0.267, "formation_energy_eV_per_atom": -0.21, "structure_is_from": "Alexandria"}, {"formula": "Cr", "share_of_atoms": 0.183}], "energy_above_that_mixture_meV_per_atom": 17}, "notes_on_the_results": {"notes": ["The formation energy is relative to antiferromagnetic bcc Cr, ferromagnetic fcc Ni and α-Ga.", "The relaxed crystal is itself among the listed phases, one from Alexandria."]}, "run_times": {"relaxation_and_ground_state": ["The learned potential PET-OMat, first guess at the structure, which DFT may not use (20 atoms): 15 s on 4 vCPUs (AMD EPYC).", "r²SCAN single point, 2 runs (20 atoms): 25 s (50 k-points, spin-polarised) and 30 s (256 k-points, light settings) on 4 vCPUs (Intel Xeon).", "r²SCAN single point, 28 runs (spin-polarised): from 14 s (20 atoms, 256 k-points, light settings) to 7.9 min (80 atoms, 64 k-points, light settings) on 16 vCPUs, summing to 45 min.", "r²SCAN relaxation (20 atoms, 256 k-points, spin-polarised, 5 steps): 32 s on 16 vCPUs (Intel Xeon).", "r²SCAN single point with band energies (20 atoms, 968 k-points, bands at 130 k-points, spin-polarised): 46 s on 16 vCPUs (AMD EPYC).", "Together these used 12 vCPU-hours."]}}